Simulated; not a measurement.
{"formula": "SrLaAuTe2Se", "space_group": "Cmcm", "property": "Seebeck coefficient against doping and temperature", "of": {"carriers": "holes"}, "method": {"name": "Boltzmann equation at a constant relaxation time, on HSE06's bands with spin–orbit coupling, as our own script fitted them to its levels and r²SCAN's", "program": "The DFT code and BoltzTraP2 26.3.1", "known_error": "In our only tests with gaps over 1 eV in r²SCAN, on three oxides and TiCoSb, whose gaps reach 2.2 eV, it fell short of all 14 measured coefficients, typically by a third."}, "notes": ["BoltzTraP2 interpolated the bands from 154 k-points that symmetry leaves distinct, and misses further points near the edges by about 2 meV.", "Each mass is that of one parabolic band with as many holes and the same conductivity or Seebeck coefficient.", "The values without an axis are for grains of all orientations side by side.", "While one sign of carrier conducts, the coefficient depends on how the relaxation time changes with energy, and not on its length. The second set of values has scattering in proportion to the density of states, which in doped crystals missed measurements by more, nearly always falling short, and sometimes had the wrong sign.", "Doping only moves the Fermi level in the static crystal's bands, which is crude at 10²¹ per cm³. Phonon drag and polarons are left out, and whether the crystal can be so doped or so heated isn't calculated.", "The remaining notes are on the crystal's structure and ground state.", "Without spin–orbit coupling, a narrow gap in r²SCAN+rVV10 of a compound of Sb, Te, Hg or Tl can be too wide as well as too narrow.", "With spin–orbit coupling a gap in r²SCAN+rVV10 is usually too narrow, so it needn't be nearer the real one than the gap without."], "caution": "Some of these results are doubtful; see the notes after them.", "structure": {"cell": {"a": 4.422, "b": 14.616, "c": 11.108}, "sites": [["Sr", "4c", 0, 0.2649, 0.25], ["La", "4a", 0, 0, 0], ["Au", "4c", 0, 0.5269, 0.25], ["Te", "8f", 0, 0.3476, 0.5652], ["Se", "4c", 0, 0.9178, 0.25]], "relaxed_in": "r²SCAN+rVV10", "starting_structure": "a calculated one from the Open Quantum Materials Database"}, "values": {"net_doping_per_cm3": [1e+18, 1e+19, 1e+20, 1e+21], "seebeck_coefficient_microvolt_per_K": {"300 K": [400, 220, 106, 27], "600 K": [540, 347, 179, 60], "900 K": [613, 417, 232, 91]}, "seebeck_coefficient_with_scattering_by_density_of_states_microvolt_per_K": {"300 K": [309, 130, 42, -1], "600 K": [432, 240, 94, 5], "900 K": [509, 314, 142, 18]}, "seebeck_coefficient_by_axis_microvolt_per_K": {"a": {"300 K": [394, 214, 105, 25], "600 K": [538, 345, 181, 55], "900 K": [613, 418, 233, 83]}, "b": {"300 K": [429, 247, 118, 31], "600 K": [564, 369, 192, 65], "900 K": [631, 434, 245, 96]}, "c": {"300 K": [382, 200, 87, 14], "600 K": [505, 311, 143, 61], "900 K": [575, 380, 198, 109]}}, "conductivity_over_relaxation_time_1e18_per_ohm_m_s": {"300 K": [0.054, 0.51, 4.1, 29], "600 K": [0.043, 0.42, 3.9, 27], "900 K": [0.037, 0.37, 3.5, 25]}, "conductivity_over_relaxation_time_by_axis_1e18_per_ohm_m_s": {"a": {"300 K": [0.079, 0.72, 5.5, 42], "600 K": [0.06, 0.59, 5.3, 40], "900 K": [0.052, 0.51, 4.8, 36]}, "b": {"300 K": [0.044, 0.43, 4.4, 36], "600 K": [0.043, 0.43, 4.3, 35], "900 K": [0.041, 0.41, 4.0, 32]}, "c": {"300 K": [0.041, 0.37, 2.4, 7.2], "600 K": [0.026, 0.25, 2.0, 7.9], "900 K": [0.019, 0.19, 1.6, 8.5]}}, "undoped_seebeck_coefficient_microvolt_per_K": {"900 K": -102}, "undoped_seebeck_coefficient_with_scattering_by_density_of_states_microvolt_per_K": {"900 K": 43}, "undoped_seebeck_coefficient_by_axis_microvolt_per_K": {"a": {"900 K": -234}, "b": {"900 K": 276}, "c": {"900 K": -237}}, "undoped_conductivity_over_relaxation_time_1e18_per_ohm_m_s": {"900 K": 0.0014}, "undoped_conductivity_over_relaxation_time_by_axis_1e18_per_ohm_m_s": {"a": {"900 K": 0.0022}, "b": {"900 K": 0.0011}, "c": {"900 K": 0.00083}}, "undoped_carriers_of_each_sign_per_cm3": {"900 K": 1.6e+16}, "fermi_level_below_the_valence_band_top_eV": {"300 K": [-0.05, 0.02, 0.12, 0.38], "600 K": [-0.18, -0.06, 0.09, 0.36], "900 K": [-0.34, -0.16, 0.04, 0.34]}, "conductivity_mass_in_electron_masses": {"300 K": [0.52, 0.56, 0.68, 0.99], "600 K": [0.65, 0.66, 0.73, 1.0], "900 K": [0.76, 0.76, 0.81, 1.1]}, "seebeck_mass_in_electron_masses": {"300 K": [0.48, 0.53, 0.83, 0.88], "600 K": [0.72, 0.74, 0.86, 1.0], "900 K": [0.85, 0.85, 0.91, 1.1]}, "highest_power_factor_over_relaxation_time_1e10_W_per_m_K2_s": {"300 K": 4.8, "600 K": 14, "900 K": 23}, "doping_at_that_power_factor_per_cm3": {"300 K": 2e+20, "600 K": 2e+20, "900 K": 4e+20}, "seebeck_coefficient_at_that_power_factor_microvolt_per_K": {"300 K": 88, "600 K": 129, "900 K": 143}, "with_a_coefficient_of_at_least_100_microvolt_per_K": {"highest_power_factor_over_relaxation_time_1e10_W_per_m_K2_s": {"300 K": 4.7}, "doping_at_that_power_factor_per_cm3": {"300 K": 1e+20}, "seebeck_coefficient_at_that_power_factor_microvolt_per_K": {"300 K": 101}}, "gap_of_these_bands_eV": 1.34}, "ground_state": {"method": "r²SCAN+rVV10", "program": "dft", "energy_above_hull_meV_per_atom": 73, "magnetic_order": "none"}, "notes_on_the_results": {"notes": ["The bands are r²SCAN's, corrected by a fit to HSE06's own levels at 60 k-points. Near the edges the fit misses a point that is left out of it by about 24 meV, on average.", "The bands have a gap of 1.34 eV, against a gap of 1.07 eV in r²SCAN with spin–orbit coupling. HSE06 places f bands only roughly, so these results would be unreliable if the narrow f bands of La lay near a band edge, which this calculation doesn't tell.", "Within 0.3 eV of their top, the valence bands have maxima at Γ (one valley) and at Γ (one valley, 0.10 eV lower). Near the conduction band's bottom the fit misses one of HSE06's own levels by 83 meV.", "The undoped values hang on the gap, and the coefficient above all on the assumption that electrons and holes have the same relaxation time. At 900 K the two sets disagree even in its sign, so the bands alone don't settle it. At 900 K they hold only for a perfect crystal, since a real one's defects can outnumber so few carriers. At 300 and 600 K the gap is too wide for the sums to give them.", "The highest power factor is sought among the dopings of 10¹⁷ to 10²¹ per cm³ that give the coefficient the carriers' own sign, and leave the Fermi level within 0.5 eV of the gap. At 300 K its coefficient is under 100 μV/K in size, so the carriers' own conduction of heat would leave a poor thermoelectric."]}, "run_times": {"this_property": ["r²SCAN single point, 2 runs (12 atoms): 17 s (24 k-points) and 30 s (120 k-points) on 4 vCPUs (AMD EPYC).", "r²SCAN single point with band energies (12 atoms, 24 k-points, bands at 52 k-points): 10 s on 16 vCPUs (AMD EPYC).", "r²SCAN single point with band energies (12 atoms, 24 k-points, bands at 4 k-points): 16 s on 4 vCPUs (AMD EPYC).", "r²SCAN+SOC single point with band energies, 6 runs (12 atoms, 24 k-points): from 20 s (bands at 39 k-points) to 52 s (bands at 66 k-points) on 16 vCPUs, summing to 3.4 min.", "Gaussian-process model of a hybrid's correction to the bands, 5 runs: 1 to 2 s each on 4 vCPUs (AMD EPYC), summing to 7 s.", "HSE06+SOC single point with band energies, 5 runs (12 atoms, 12 k-points, light settings): from 1.8 min (bands at 9 k-points) to 3.6 min (bands at 12 k-points) on 32 vCPUs (Intel Xeon), summing to 13 min.", "BoltzTraP2, band interpolation and Boltzmann transport (12 atoms, 9 bands, 154 irreducible k-points): 3 s on 4 vCPUs (AMD EPYC).", "BoltzTraP2, band interpolation and search for valleys (12 atoms, 9 bands, 154 irreducible k-points): 3 s on 4 vCPUs (AMD EPYC).", "Together these used 8.2 vCPU-hours."]}}